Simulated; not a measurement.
{"formula": "BiGaRh2S6", "space_group": "P2_1/m", "property": "refractive index and optical absorption", "method": {"name": "r²SCAN by independent particles, moved to HSE06's gap, without excitons, local fields, phonons or spin–orbit coupling", "program": "dft", "known_error": "In our tests on 54 crystals with direct gaps over 1.2 eV, it missed the refractive index measured below the gap by 3% on average, while Abbe numbers were about a quarter too high, and absorption near the edge was often only half the measured."}, "notes": ["If p, d or f levels of Bi form a band edge, spin–orbit coupling mixes them, which can brighten a weak or forbidden transition, though not one that parity forbids.", "The onsets share the error of HSE06's gap. In our tests on 13 compounds of Ru, Rh or Os without moments, to which it gave under 2.3 eV, HSE06's gap was always wider than the measured one, by 0.35 eV on average.", "Coordinates of k are in the reciprocal axes of the conventional cell."], "caution": "Some of these results are doubtful; see the notes after them.", "values": {"refractive_index_at_long_wavelengths": 3.31, "electronic_permittivity": 11.0, "refractive_index_at_589_nm": 4.32, "refractive_index_at_589_nm_by_polarisation": {"at 7° from c": 4.01, "nearly perpendicular to the bc plane": 4.31, "along b": 4.61}, "birefringence_at_long_wavelengths": 0.319, "birefringence_at_589_nm": 0.598, "abbe_number": null, "onset_of_direct_absorption_at_1_per_μm_eV": 1.99, "onset_above_band_gap_eV": 0.36, "onset_of_direct_absorption_at_10_per_μm_eV": 2.2, "direct_absorption_at_589_nm_per_μm": 5.4, "efficiency_of_an_ideal_solar_cell_0.5_μm_thick_by_direct_absorption_percent": 17.9}, "structure": {"cell": {"a": 10.569, "b": 3.668, "c": 11.506, "beta": 116.11}, "sites": [["Bi", "2e", 0.097, 0.25, 0.3704], ["Ga", "2e", 0.6622, 0.25, 0.9172], ["Rh", "2e", 0.2508, 0.25, 0.7552], ["Rh", "2e", 0.4568, 0.25, 0.3543], ["S", "2e", 0.0492, 0.25, 0.7996], ["S", "2e", 0.2504, 0.25, 0.1447], ["S", "2e", 0.457, 0.25, 0.7223], ["S", "2e", 0.6343, 0.25, 0.5693], ["S", "2e", 0.6398, 0.25, 0.1034], ["S", "2e", 0.8554, 0.25, 0.3921]], "relaxed_in": "r²SCAN", "starting_structure": "a calculated one from the Open Quantum Materials Database"}, "ground_state": {"method": "r²SCAN", "program": "dft", "energy_above_hull_meV_per_atom": 3, "magnetic_order": "none"}, "notes_on_the_results": {"notes": ["Every transition is moved up by 0.64 eV, which makes the least direct gap 1.98 eV, as in HSE06. The band gap in HSE06 is 1.62 eV, and without phonons nothing is absorbed between the two.", "The transition across r²SCAN's least direct gap, at a point near k = (0.31, 0.01, −0.55), is weak: its Kane energy 2|p|²/m is 0.26 eV, as a mean over polarisations. The first transition at that point whose mean Kane energy is 1 eV or more lies 0.89 eV higher.", "The polarisations' onsets lie close together: their spread, from where one reaches 1 per μm to where all do, is 0.06 eV.", "Up to 9 eV, the mean ε₂, smoothed, has a peak of 13 at 3.4 eV.", "Light of 589 nm lies above the direct gap, so the index there is the real part of a complex one, which we haven't tested and which can change fast with the wavelength. The mean index rises by 0.3195 from 656 to 486 nm, for an Abbe number of 10.4, which doesn't count, since the crystal absorbs at or near those wavelengths.", "Sunlight (AM1.5G) offers 24.7 mA/cm² above the band gap of 1.62 eV, of which a film 500 nm thick on a mirror, with no reflection at its front, absorbs 14.8 by direct transitions. With only the radiative loss of a perfect absorber with that gap, a film's efficiency would be 17.9%. With so indirect a gap a real film also absorbs with a phonon's help, as silicon does, and could be far more efficient.", "Spin–orbit coupling, which is left out, narrows the least direct gap by 0.19 eV, and may move the onsets by as much. The absorption at 589 nm could then be much stronger.", "The remaining notes are on the crystal's structure and ground state.", "Spin–orbit coupling narrows the gap in r²SCAN little, if at all. In our tests on such compounds of Pb, Bi or Po, that gap was typically 20 to 30% narrower than HSE06's, which may itself be too wide."]}, "run_times": {"this_property": ["HSE06 single point with band energies (20 atoms, 48 k-points, bands at 8 k-points): 49 s on 32 vCPUs (AMD EPYC).", "r²SCAN single point with independent-particle optics, 2 runs (20 atoms, 84 k-points): 26 s (1 k-point for the optics, 49 empty bands) and 7.1 min (97 empty bands) on 16 vCPUs (AMD EPYC).", "Together these used 2.4 vCPU-hours."]}}